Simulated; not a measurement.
{"property": "binding energies and charge levels of a defect pair", "host": "crystalline InGaZnO₄, with Ga and Zn ordered in rows", "formula": "InGaZnO4", "space_group": "P2/m", "defect": "Al on a site of Zn next to F on a site of O", "symbol": "Al_Zn–F_O", "method": "The defects' values and the gaps are calculated by DFT, and not measured. The main ones are the hybrid HSE06's, with PBE0's and r²SCAN's beside them where those were obtained. The program is the DFT code, a plane-wave PAW code, at 420 eV, with one mean-value k-point in each supercell. In every functional the cell is held at r²SCAN's lattice, and the host's sites and the distances between them are r²SCAN's. At each charge r²SCAN relaxed many starts in the small cell (sites, bonds made or broken, spins and random moves), and the best of those in the main cell. HSE06 then relaxed the best few at the charges that might be stable, with further starts where a carrier might settle on one atom. PBE0, whose gap is wider, relaxed HSE06's lowest states again. Charged cells have Kumagai and Oba's correction (Phys. Rev. B 89, 195205), by our own code, with the static permittivity. Band edges are the perfect crystal's in the same functional, a hybrid's from a coarse mesh plus r²SCAN's change to a fine one, and they aren't shifted to the measured gap. As a check of the size, r²SCAN's lowest structures were relaxed again in the large cell. There is no spin–orbit coupling, dispersion term or vibrational energy. Each run's spin is collinear and fixed. Open shells with no net spin were tried only on dangling bonds in a covalent crystal, or where some moments had turned over by themselves. Holes on separate anions were mostly tried only with parallel spins, so their net spin is undecided.", "known_error": "Against 60 measured levels of pairs, most of them in Si and none a deep one in an oxide, this method's HSE06 missed by 0.09 eV on average and by at most 0.42, so close levels or spins may be in the wrong order, and 14 of the 60 came out metastable or at or beyond a band's edge. Against 18 measured binding energies HSE06 missed by 0.21 eV on average and by at most 0.74, nearly always binding too strongly. Other functionals' values weren't checked against measurements. Levels in wide-gap oxides and nitrides are probably less sure, since they move with the share of exact exchange. The large cell moved about 95% of r²SCAN's levels and bindings by 0.09 eV or less, though it tends to move a layered host's further. Searching 61 defects again, with three times the random moves, found a lower state in HSE06 for 5 of them, by 0.2 to 0.5 eV, and at 7 of 183 stable charges.", "definitions": "The two parts are nearest neighbours of their kinds of site, and an interstitial lies beside its partner or on an atom beside it. A binding energy is the separate parts' energy less the pair's, so it's positive where they attract. At a fixed charge the parts share it in the cheapest way that their counted states allow, which may leave a hole (h⁺) or an electron (e⁻) to the crystal. At a given Fermi level each has its own stable charge, and electrons come and go at that level. A neutral defect is the lowest of its neutral state and its charged ones with their carriers given to the crystal, at the band's edge or self-trapped. Each charge has the lowest sites, shape and spin that were found for it, so a level may join states on unlike sites. Levels are thermodynamic. Stable charges, structures and unlabelled values are HSE06's. A level at or just beyond an edge is of a localised state, and may lie inside the real gap, above all where HSE06's is too narrow. Another functional's values are for the same charges, from its own valence band, and may lie outside its own gap. They're left out where no such state was obtained in it, or its lowest isn't counted. A state isn't counted if a carrier has over 30% of its weight spread on the far half of the atoms, so shallow, hydrogen-like levels are missing, and such a donor or acceptor shows as charged across the gap. Nor is one in which the host breaks down at an extreme charge, by joining its anions with more holes than the parts bring or by further atoms leaving their sites, though most that have a milder charge's shape do count, as do most pairs with v_O at +2. Such states weren't searched in full. A state's energy is its cell's less the perfect cell's, with its electrons exchanged at the valence band's top and no reservoir for its atoms. Its nearest atoms are in Å from its middle. An atom's moment is the spin in its share of the cell, which can be a neighbour's dangling bond's. A small v is a vacancy.", "notes_with_values_in_HSE06_unless_they_name_another_method": [], "band_gap_eV": {"HSE06": 2.98, "PBE0": 3.68, "r2SCAN": 1.78}, "binding_energies": {"at_fixed_charge": [{"reaction": "Al_Zn(+1) + F_O(+1) → Al_Zn–F_O(+2)", "binding_eV": {"HSE06": -0.42, "PBE0": -0.42, "r2SCAN": -0.43, "r2SCAN_in_the_large_cell": -0.44}}], "by_fermi_level_in_HSE06": [{"fermi_level": "the valence band's top", "reaction": "Al_Zn(+1) + F_O(+1) → Al_Zn–F_O(+2)", "binding_eV": {"HSE06": -0.42}}, {"fermi_level": "mid-gap", "reaction": "Al_Zn(+1) + F_O(+1) → Al_Zn–F_O(+2)", "binding_eV": {"HSE06": -0.42}}, {"fermi_level": "the conduction band's bottom", "reaction": "Al_Zn(+1) + F_O(+1) → Al_Zn–F_O(+2)", "binding_eV": {"HSE06": -0.42}}], "between_neutral_defects_in_HSE06": {"binding_eV": {"HSE06": -0.42}, "with_their_carriers_in_the_crystal": ["Al_Zn–F_O(+2)", "Al_Zn(+1)", "F_O(+1)"]}, "further_apart_in_r2SCAN": {"charge": 2, "about": "Some pairings beyond nearest neighbours, on the nearest pair's kinds of site, each relaxed once at its spin, with no search. A negative energy means that it's bound more strongly.", "pairings": [{"sites_apart_Å": 3.85, "energy_above_the_nearest_pair_eV": {"r2SCAN": -0.21}}, {"sites_apart_Å": 4.44, "energy_above_the_nearest_pair_eV": {"r2SCAN": -0.14}}, {"sites_apart_Å": 4.95, "energy_above_the_nearest_pair_eV": {"r2SCAN": -0.09}}]}}, "stable_charges_in_HSE06": [2], "charge_transition_levels": [], "parts_alone": {"Al_Zn": {"stable_charges_in_HSE06": [1], "charge_transition_levels": []}, "F_O": {"stable_charges_in_HSE06": [1], "charge_transition_levels": []}}, "states": [{"method": "HSE06", "charge": 2, "stable_for_fermi_levels_eV": [0.0, 2.98], "net_spin_μB": 0, "structure": "One Al lies on a 5-fold site of Zn, with 4 O at 1.77 to 1.96 Å and 1 F at 1.98 Å. One F lies on a 4-fold site of O, with 1 Al at 1.98 Å, 3 In at 2.39 to 2.42 Å and 6 O at 2.63 to 2.94 Å. Those two atoms are 1.98 Å apart.", "energy_eV": {"HSE06": 2531.329}, "of_which_Kumagai_Oba_correction_eV": 0.47, "nearest_atoms": ["Al 0.03 0.02 0.99", "F -0.03 -0.02 -0.99", "O 1.58 -0.84 0.96", "O 0.07 1.79 0.95", "O -1.54 -0.89 0.98", "O 0.09 0.06 2.95", "In -1.74 -1.00 -2.33", "In 1.74 -1.00 -2.29", "In 0.00 2.02 -2.30", "O 1.61 0.93 -3.16", "O -0.01 -1.85 -3.29", "O -1.60 0.92 -3.29"]}], "search": {"charges_tried": [0, 1, 2], "r2SCAN_relaxations_in_the_small_cell": 178, "r2SCAN_relaxations_in_the_main_cell": 11, "HSE06_relaxations": 1}, "host_crystal": {"lattice": "relaxed in r²SCAN", "primitive_cell_Å": ["6.6339 0.0247 0.0277", "-1.6478 2.8541 0.0000", "1.6985 0.9806 8.6079"], "atoms_Å": ["Ga 1.6543 2.8578 0.0470", "In 1.6927 2.8800 5.5759", "Ga 0.0327 1.9216 2.4968", "O 1.6350 2.8467 2.2002", "O 0.0520 1.9327 0.3436", "O 6.6606 1.9428 4.4664", "O 5.0066 0.9878 6.7130", "Zn 1.6929 0.9774 8.5639", "In 5.0097 2.8923 5.5897", "Zn 3.3403 1.9285 2.5878", "O 5.0529 2.9173 2.3209", "O 3.2680 1.8868 0.2505", "O 3.3670 1.9440 4.5695", "O 1.6662 0.9620 6.5822"], "static_permittivity_in_r2SCAN_xx_yy_zz": [9.2, 9.1, 17.2], "supercells": {"small": {"atoms": 84, "nearest_image_Å": 9.9}, "main": {"atoms": 168, "nearest_image_Å": 13.2, "matrix": [[-2, -3, 1], [0, 3, -1], [-1, -3, -1]], "k_point": [0.147, 0.187, -0.292]}, "large": {"atoms": 336, "nearest_image_Å": 17.3}}}, "run_times": ["search of many r²SCAN relaxations, four at a time, in the small cell, 7 runs (84 atoms): 358 to 1,885 s each on 16 vCPUs (AMD EPYC).", "r²SCAN relaxation, in the main cell, 15 runs: 82 to 193 s each on 8 vCPUs (AMD EPYC, Intel Xeon).", "HSE06 band edges, in the primitive cell (14 atoms): 20 s on 32 vCPUs (AMD EPYC).", "r²SCAN band edges, in the primitive cell, 2 runs (14 atoms): 8 to 75 s each on 32 vCPUs (AMD EPYC).", "HSE06 relaxation, in the main cell, 2 runs: 7 s each on one H100.", "r²SCAN relaxation, in the large cell: 64 s on 32 vCPUs (AMD EPYC).", "r²SCAN relaxation, in the large cell: 8 s on one H100.", "PBE0 relaxation, in the main cell, 2 runs: 7 s each on one H100.", "PBE0 band edges, in the primitive cell (14 atoms): 19 s on 32 vCPUs (AMD EPYC)."]}